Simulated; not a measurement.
{"formula": "BaSnS2", "space_group": "P2_1/c", "property": "the band gap in LAK, TASK, mTASK or HLE17, semilocal stand-ins for a hybrid", "method": {"name": "a meta-GGA made for gaps, starting from the crystal as relaxed in r²SCAN+rVV10", "program": "VASP 6.6.1", "settings": {"functional": "mTASK"}, "run_in": "mTASK", "in_general": "Each meta-GGA is self-consistent on the ground state's structure and magnetic order, without spin–orbit coupling. Against measured gaps, our mean signed errors for s–p semiconductors and for insulators over 4.5 eV were: TASK +0.1 and −0.5 eV, mTASK +0.4 and +0.5, LAK −0.2 and −2.4, HLE17 −0.3 and −1.7, and r²SCAN −0.6 and −2.5. All were low for oxides with empty d shells, and TASK averaged −0.7 in oxides and fluorides. VASP gives the levels, and our own scripts find the band edges. Any check in GPAW calls Libxc through a wrapper of our own for LAK and HLE17, and makes some of its PAW files afresh."}, "values": {"band_gap_in_mTASK_in_eV": 2.99, "excess_of_the_least_direct_gap_over_the_band_gap_in_mTASK_in_eV": 0.09}, "structure": {"cell": {"a": 6.102, "b": 12.155, "c": 6.262, "beta": 97.26}, "sites": [["Ba", "4e", 0.063, 0.1188, 0.2594], ["Sn", "4e", 0.4527, 0.6317, 0.6979], ["S", "4e", 0.1311, 0.125, 0.7669], ["S", "4e", 0.4221, 0.6605, 0.1061]], "relaxed_in": "r²SCAN+rVV10", "starting_structure": "a measured one from the Crystallography Open Database"}, "notes_on_the_results": {"notes": ["Band gap in mTASK, by VASP, on the structure that r²SCAN+rVV10 gave: 2.99 eV, indirect, from a point near k = (0.47, 0, −0.36) to the zone-boundary point k = (0.5, 0, 0). The least direct gap is 3.09 eV, at the zone-boundary point k = (0.5, 0, 0). Here k is in the reciprocal axes of the conventional cell.", "Band gap in r²SCAN+rVV10 itself, by our DFT code in the ground state: 2.02 eV, indirect, from a point near k = (0.46, 0, −0.36) to the zone-boundary point k = (0.5, 0, 0)."]}, "run_times": {"this_calculation": ["VASP, mTASK ground state and band-edge search (16 atoms, 20 k-points): 20 min on 16 vCPUs (AMD EPYC)."]}}